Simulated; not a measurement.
{"formula": "ZrV3O9", "space_group": "Cc", "property": "band gap", "method": {"name": "HSE06, without phonons or spin–orbit coupling", "program": "dft", "known_error": "In our tests on seven magnetic oxides of Ti or V, HSE06's gap was 0.9 to 2.2 eV wider than the measured one."}, "notes": ["The least direct gap is taken within one spin.", "HSE06 can hold up moments and open a false gap in a compound that is really a metal, as many with one d electron or a mixed valence are.", "Coordinates of k are in the reciprocal axes of the conventional cell.", "The remaining notes are on the crystal's structure and ground state.", "r²SCAN+U can choose the wrong magnetic order, or give one to a crystal that really has none.", "A U can give moments to a compound with one d electron that really has none, as it does the metal SrVO₃, and VO₂, whose ions really pair."], "caution": "The crystal's structure or ground state is in some doubt; see the notes after the results.", "structure": {"cell": {"a": 14.614, "b": 7.177, "c": 10.494, "beta": 126.59}, "sites": [["Zr", "4a", 0, 0.2435, 0], ["V", "4a", 0.129, 0.4064, 0.8186], ["V", "4a", 0.2542, 0.0427, 0.7554], ["V", "4a", 0.3637, 0.3983, 0.6741], ["O", "4a", 0.0266, 0.3528, 0.8423], ["O", "4a", 0.0914, 0.4563, 0.1613], ["O", "4a", 0.145, 0.0805, 0.1013], ["O", "4a", 0.2009, 0.1934, 0.822], ["O", "4a", 0.2461, 0.4896, 0.5034], ["O", "4a", 0.3241, 0.1718, 0.6957], ["O", "4a", 0.3489, 0.1059, 0.3998], ["O", "4a", 0.4028, 0.4698, 0.3316], ["O", "4a", 0.4698, 0.3779, 0.655]], "relaxed_in": "r²SCAN+U (U = 1 eV on V)", "starting_structure": "a calculated one from the Alexandria database"}, "values": {"band_gap_eV": 1.76, "gap_type": "indirect", "valence_top_at": "zone-boundary point k = (1, 0, 0)", "conduction_bottom_at": "Γ", "least_direct_gap_eV": 1.9, "least_direct_gap_at": "Γ", "sizes_of_the_largest_moments_within_atomic_spheres_μB": {"V": 0.64}}, "ground_state": {"method": "r²SCAN+U", "program": "dft", "energy_above_hull_meV_per_atom": 50, "band_gap_eV": 0.6, "magnetic_order": "ferromagnetic", "kind_of_order_is_decided_in_this_method": false}, "notes_on_the_results": {"notes": ["Both edges belong to the majority spin.", "The remaining notes are on the crystal's structure and ground state.", "The magnetic order is undecided, since the lowest states are too close to rank with confidence."]}, "run_times": {"this_property": ["HSE06 single point with band energies (26 atoms, 18 k-points, bands at 2 k-points, spin-polarised): 75 s on 16 vCPUs (AMD EPYC)."]}}